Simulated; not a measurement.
{"formula": "La4IrPS2", "space_group": "P2/m", "property": "electric field gradients and quadrupole couplings", "method": {"name": "r²SCAN+rVV10", "program": "dft", "known_error": "These runs use's own PAW data, which differ from the ground state's."}, "notes": ["The gradients are for atoms at rest. Vzz is the tensor's principal value of largest size. A coupling is the size of eQVzz/h, for the isotope's tabulated quadrupole moment Q (Stone, IAEA, INDC(NDS)-0833, 2021). A site's number counts its element's sites in the structure's order.", "Spin–orbit coupling is left out, which can move the gradients at and beside Ir. In our tests it moved some heavy elements' by next to nothing, and Bi's in Bi₂Se₃ by over half."], "caution": "Some of these results are doubtful; see the notes after them.", "values": {"sites": {"La1": {"Vzz_1e21_V_per_m2": 7.76, "asymmetry": 0.19, "isotope": "139La", "quadrupole_coupling_size_MHz": 38.6, "highest_NQR_line_MHz": 8.25}, "La2": {"Vzz_1e21_V_per_m2": 2.94, "asymmetry": 0.64, "isotope": "139La", "quadrupole_coupling_size_MHz": 14.7, "highest_NQR_line_MHz": 3.0}, "Ir": {"Vzz_1e21_V_per_m2": 29.3, "asymmetry": 0.2, "Vzz_axis": "towards a neighbouring La", "isotope": "191Ir", "quadrupole_coupling_size_MHz": 579, "highest_NQR_line_MHz": 291}, "P": {"Vzz_1e21_V_per_m2": -1.39, "asymmetry": 0.91}, "S1": {"Vzz_1e21_V_per_m2": -1.61, "asymmetry": 0.29, "isotope": "33S", "quadrupole_coupling_size_MHz": 2.7, "highest_NQR_line_MHz": 1.37}, "S2": {"Vzz_1e21_V_per_m2": 0.85, "asymmetry": 0.85, "isotope": "33S", "quadrupole_coupling_size_MHz": 1.42, "highest_NQR_line_MHz": 0.793}}}, "structure": {"cell": {"a": 7.306, "b": 4.177, "c": 7.304, "beta": 108.11}, "sites": [["La", "2m", 0.2426, 0, 0.7644], ["La", "2n", 0.2462, 0.5, 0.2433], ["Ir", "1a", 0, 0, 0], ["P", "1e", 0.5, 0.5, 0], ["S", "1f", 0, 0.5, 0.5], ["S", "1g", 0.5, 0, 0.5]], "relaxed_in": "r²SCAN+rVV10", "starting_structure": "a calculated one from the Alexandria database"}, "ground_state": {"method": "r²SCAN+rVV10", "program": "dft", "energy_above_hull_meV_per_atom": 68, "magnetic_order": "none"}, "notes_on_the_results": {"notes": ["By Löwdin's projections in the DFT code, Ir's d orbitals hold 8.16 electrons, and dxy + dx²−y² − (dxz + dyz)/2 − dz² is +0.08, with z along the axis of Vzz. These counts move charge from anions to cations, so they compare only between sites with like neighbours, and to about 0.03 electron. A positive imbalance makes Vzz more positive, but uneven p orbitals, which aren't counted, often outweigh it.", "The gradient at Ir is less sure than the known error says.", "At La1, La2, P, S1 and S2, a coarser mesh of k-points may change the gradient by up to a quarter, or by 0.04 × 10²¹ V/m² where it is small.", "Where the asymmetry is near 1, Vzz's sign and axis say little."]}, "run_times": {"this_property": ["r²SCAN+rVV10 single point with electric field gradients (8 atoms, 1,760 k-points): 1.9 min on 4 vCPUs (Intel Xeon).", "r²SCAN+rVV10 single point with electric field gradients on a coarser k-mesh as a check (8 atoms, 864 k-points): 2.2 min on 4 vCPUs (Intel Xeon).", "r²SCAN+rVV10 single point (8 atoms, 420 k-points): 17 s on 16 vCPUs (AMD EPYC).", "Together these used 21 vCPU-minutes."]}}